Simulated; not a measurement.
{"material": "amorphous Ta₀.₆Ho₀.₄O₂.₁ on 4H-SiC", "family": "amorphous insulators on GaN and silicon carbide", "design": {"channel": "4H-SiC", "host": "Ta", "guest": "Ho", "share": 0.4, "nitrogen": 0}, "what": "band alignment of amorphous Ta₀.₆Ho₀.₄O₂.₁ on 4H-SiC(0001)", "method": "The line-up is the mean of 10 stacks in r²SCAN, and the insulator's edges are the median of 6 vibrating cells in dielectric-dependent PBE0. All were quenched with the learned potential PET-MAD. The channel's edges are HSE06's, with spin–orbit coupling. The code is our DFT code, but for the channel's lattice and spin–orbit shift and the permittivity, which are VASP's. The interfaces are abrupt, with no interlayer. A stack has a gap if r²SCAN gives it over 0.3 eV at its one k-point. The others are averaged in, and the barriers are unsound if they are the majority. The optical permittivity is from r²SCAN in VASP.", "check_against_measurements": {"summary": "Barriers for holes were compared with 18 photoemission values from three groups, mostly of simple oxides on GaN. A change of insulator within one group's values was 0.63 eV off, against 1.03 eV for predicting no change, but among the metal oxides alone it was hardly better than predicting no change. Barriers for electrons failed the same check (1.6 eV off, no better than no change), and oxynitrides, the interface's own dipole and the other properties are unchecked.", "properties": {"barrier for holes": {"bar": "missed, with an error in a change of 0.63 eV, where 0.5 was allowed and predicting no change gives 1.03", "least_change_taken_as_resolved": "0.65 eV"}}, "failed": {"barrier for electrons": "an error in a change of 1.63 eV, against a bar of 0.50 and 1.60 for predicting no change"}}, "known_limit": "Against 12 measured cases on GaN and SiC, ten of this method's conduction edges were within about 0.8 eV, as often high as low. MgO's was about 3 eV too low, and that of an oxide of Al and Ti 1.5 eV too high. So a change in the barrier for electrons between insulators was no better than predicting none. Where our DFT code holds a lanthanide's 4f shell in the core, it uses pslibrary's PAW files with an added f projector. That projector was set by agreement with VASP, so a repeat in VASP isn't wholly independent.", "caveats": ["The learned potential treated Ho as Y. DFT has Ho with its 4f shell in the core, so the edges leave out any 4f levels.", "By our own rule, a cell is partly crystallised if its cations' strongest Bragg peak is over half a perfect crystal's. Glassy ones have 0.15 to 0.4 of it, and some lie between.", "The hybrid's gaps of these glasses can miss those of real films by about 2 eV either way. Silica's is 9.9 eV against a measured 8.9 (Afanas'ev and Stesmans, 2000), and MgO's barriers on GaN are 2.3 eV for holes and 0.1 for electrons, against a measured 1.2 and 2.8 (Supardan and colleagues, 2019)."], "percent_of_stacks_with_a_gap": 100.0, "channel_gap_ev": 3.137, "values": {"electron_barrier_ev": 0.352, "hole_barrier_ev": 2.368, "insulator_gap_ev": 5.858, "density_g_cm3": 7.651, "optical_permittivity": 3.825}, "standard_errors_of_sampling": {"electron_barrier_ev": 0.133, "hole_barrier_ev": 0.104, "insulator_gap_ev": 0.188, "density_g_cm3": 0.122, "optical_permittivity": 0.065}, "partly_crystallised_but_counted_with_the_rest": {"stacks": "0 of 10", "cells_of_the_glass": "0 of 6"}, "definitions": "The barrier for holes is the channel's valence edge less the insulator's, and that for electrons is the insulator's conduction edge less the channel's. By our own rule, the glass's valence edge passes over one filled level for every 20 anions, which in oxides usually puts it 0.2 to 0.7 eV under the highest, and with nitrogen can put it further. Its conduction edge passes over up to as many empty levels that are spread over fewer than ten atoms.", "run_times": ["r²SCAN and HSE06 on the channel's crystal in our DFT code (8 atoms): 8 s on 16 vCPUs (Intel Xeon).", "melt, quench and vibrations of the glass with PET-MAD, 6 runs (93 atoms): 1,452 to 2,060 s each on 4 vCPUs (AMD EPYC).", "r²SCAN relaxation of the glass in our DFT code, 6 runs (93 atoms): 147 to 816 s each on 16 vCPUs (AMD EPYC, Intel Xeon).", "levels of the glass in our DFT code, once with HSE06 and twice with dielectric-dependent PBE0, 6 runs (93 atoms): 201 to 364 s each on 16 vCPUs (AMD EPYC, Intel Xeon).", "melt and quench of the insulator on the channel with PET-MAD, 10 runs (273 atoms): 1,102 to 1,738 s each on 16 vCPUs (AMD EPYC).", "r²SCAN relaxation of the stack in our DFT code, 10 runs (369 atoms): 293 to 980 s each on 16 vCPUs (Intel Xeon)."]}